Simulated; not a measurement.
{"formula": "Zr2Mo3Ir", "space_group": "P6_3/mmc", "property": "optical response and colour of a metal", "method": {"name": "r²SCAN", "program": "dft", "known_error": "In our tests on 21 metals, its reflectance near 633 nm missed the measured one by 4 percentage points in the median, but by 19 to 28 in copper, TiN and AuAl₂, and in an earlier test by 38 in VN."}, "notes": ["The spectrum is that of independent particles, without local fields or spin–orbit coupling. The free electrons' damping isn't calculated, but taken as 0.1 eV. The transitions between bands are smeared by 0.1 eV, and their lifetimes, which would smooth peaks and dips, are left out.", "A reflectance is a flat surface's at normal incidence, and the colour is that of its mirror reflection in daylight. They and ε are means over polarisations. The film is free-standing and has that mean ε, and the sunlight is AM1.5G. The sphere is far smaller than the wavelength, and a value for a range is a mean over photon energy.", "The lowest plasmon is taken as the first energy at which ε₁ rises through zero with an ε₂ under 2, or under 5 if that zero is sharp. The strongest peak of energy loss can lie far higher. Over 8 eV ε₁ often grazes zero, so the plasmon can be many eV wide, and another zero could have counted. Its energy hasn't been tested against measurement."], "structure": {"cell": {"a": 5.214, "c": 9.043}, "sites": [["Zr", "4f", "1/3", "2/3", 0.0592], ["Mo", "6h", 0.8292, 0.6584, 0.25], ["Ir", "2a", 0, 0, 0]], "relaxed_in": "r²SCAN", "starting_structure": "a calculated one, made by putting other elements into a structure from the Materials Project or the Crystallography Open Database and relaxing it with the learned potential PET-OMat"}, "values": {"unscreened_plasma_energy_of_free_electrons_eV": 4.15, "polarisation_of_plasmon_and_onset": "none, as they are those of the mean ε", "lowest_plasmon_eV": 20.59, "interband_onset_eV": null, "reflectance_percent": {"450 nm": 59, "550 nm": 57, "633 nm": 60, "650 nm": 61}, "permittivity_at_633_nm": {"ε1": -0.38, "ε2": 31}, "interband_ε2": {"0.5 eV": 77, "0.75 eV": 65, "1 eV": 53, "1.25 eV": 47, "1.5 eV": 36, "2 eV": 30, "3 eV": 23, "5 eV": 14}, "plasmonic_quality_−ε1/ε2_at_633_nm": 0.01, "colour_CIELAB": {"L*": 81, "a*": 2, "b*": 0, "C*": 2}, "sunlight_absorbed_by_an_opaque_piece_percent": 37, "daylight_through_a_10_nm_film_percent": 15, "width_of_hyperbolic_range_eV": 0.0, "absorption_of_a_small_sphere_in_water_um2_per_um3": {"400 to 700 nm": 10, "700 to 1350 nm": 3.5}, "mean_interband_ε2_from_800_to_2500_nm": 54}, "ground_state": {"method": "r²SCAN", "program": "dft", "energy_above_hull_meV_per_atom": 26, "magnetic_order": "none"}, "notes_on_the_results": {"notes": ["The free electrons' plasma energy is 4.15 eV (4.2 across c and 4.1 along c). The mean ε₁ first rises through zero at 1.78 eV, but with an ε₂ of 32 that is too damped to count as a plasmon. The lowest zero that is sharp, or has little loss, is the plasmon at 20.59 eV.", "The mean ε₂ of the transitions between bands is already over 1 at 0.3 eV, the lowest energy that is looked at, so no onset is given. A clear window, in which it stays under 1 just above the plasmon, is looked for only where the plasmon lies under 5 eV.", "At 633 nm, by axis, ε is 0.36 + 36i across c and −1.9 + 21i along c. Depending on the polarisation, it reflects 62% across c and 56% along c, a contrast of 6 points.", "The absorption of a small sphere of it in water has no strong, clear peak between 0.5 and 5 eV, but rises to 39 μm² per μm³ by 5 eV. The sphere's plasmon needs ε₁ near −3.5 and a small ε₂.", "From 2.05 eV to 3.06 eV, ε₁ is negative for one polarisation and positive for another, and that is the widest of several such stretches. But to count as hyperbolic it has to be larger in size than ε₂ in both, and no such range is 0.05 eV wide. Within that stretch it comes nearest at 2.78 eV, where ε is −5.1 + 26i across c and 4.3 + 22i along c."]}, "run_times": {"this_property": ["r²SCAN single point with independent-particle optics (12 atoms, 405 k-points, 209 bands, k·p interpolation between the k-points): 4.3 min on 4 vCPUs (Intel Xeon)."]}}